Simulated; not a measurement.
{"formula": "Co2Al", "space_group": "Cmcm", "property": "electric field gradients and quadrupole couplings", "method": {"name": "r²SCAN", "program": "dft", "known_error": "In our tests on 74 crystals, none a known magnet or with a U, 83 quadrupole couplings lay typically 10% from the measured ones, but small ones can be far off, and in four salts with nearly degenerate d orbitals Fe's Mössbauer splittings were mostly 1.6 to 3 times too large."}, "notes": ["The gradients are for atoms at rest. Vzz is the tensor's principal value of largest size. A coupling is the size of eQVzz/h, for the isotope's tabulated quadrupole moment Q (Stone, IAEA, INDC(NDS)-0833, 2021). A site's number counts its element's sites in the structure's order.", "The gradients are those of the magnetic state, whose order, uneven filling of the orbitals or slight distortion can give a site a gradient or an asymmetry that the structure's symmetry forbids. Where it makes a site's atoms differ, the largest is given. An NQR line leaves out the hyperfine field of that order, which would split it.", "The remaining notes are on the crystal's structure and ground state.", "r²SCAN puts the magnetic metals Cr, Fe and Co too low in energy beside many of their compounds, so one that has been made can seem unstable, most of all where that element is among its competing phases.", "r²SCAN can give a metal moments that are too large, or that the real one lacks, and can choose the wrong order."], "caution": "Some of these results are doubtful; see the notes after them.", "structure": {"cell": {"a": 2.828, "b": 12.185, "c": 3.988}, "sites": [["Co", "4c", 0, 0.0869, 0.25], ["Co", "4c", 0, 0.7468, 0.25], ["Al", "4c", 0, 0.4186, 0.25]], "relaxed_in": "r²SCAN", "starting_structure": "a calculated one from the Alexandria database"}, "values": {"sites": {"Co1": {"Vzz_1e21_V_per_m2": -2.21, "asymmetry": 0.87, "isotope": "59Co", "quadrupole_coupling_size_MHz": 22.4, "highest_NQR_line_MHz": 4.42}, "Co2": {"Vzz_1e21_V_per_m2": -0.58, "asymmetry": 0.75, "isotope": "59Co", "quadrupole_coupling_size_MHz": 5.93, "highest_NQR_line_MHz": 1.19}, "Al": {"Vzz_1e21_V_per_m2": -0.51, "asymmetry": 0.69, "Vzz_axis": "along c", "isotope": "27Al", "quadrupole_coupling_size_MHz": 1.82, "highest_NQR_line_MHz": 0.507}}}, "ground_state": {"method": "r²SCAN", "program": "dft", "energy_above_hull_meV_per_atom": 60, "magnetic_order": "ferromagnetic"}, "notes_on_the_results": {"notes": ["By Löwdin's projections, Al's p orbital along the axis of Vzz holds 0.89 electrons, and the two across it 0.86 each on average. These counts move charge from anions to cations, so they compare only between sites with like neighbours, and to about 0.03 electron. In our tests an imbalance of under 0.2 electron followed the gradient poorly.", "At Co1 and Co2, a coarser mesh of k-points may change the gradient by up to a quarter, or by 0.04 × 10²¹ V/m² where it is small.", "Where the asymmetry is near 1, Vzz's sign and axis say little."]}, "run_times": {"this_property": ["r²SCAN single point with electric field gradients, 2 runs (6 atoms, spin-polarised): 43 s (2,880 k-points) and 72 s (5,880 k-points) on 16 vCPUs (AMD EPYC).", "r²SCAN single point (6 atoms, 1,280 k-points, spin-polarised): 81 s on 4 vCPUs (AMD EPYC).", "Together these used 36 vCPU-minutes."]}}